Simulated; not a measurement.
{"material": "amorphous Hf₅₈Lu₃₄Al₈ oxide", "family": "amorphous high-κ oxides", "design": {"base": "Hf", "second": "Al", "second_percent": 8, "third": "Lu", "third_percent": 34, "fourth": null, "fourth_percent": 0, "nitrogen": 0}, "nominal_atomic_percent": {"Al": 2.87, "Hf": 20.79, "Lu": 12.19, "O": 64.16}, "method": "The learned potential PET-MAD-S 1.6 cooled 6 melts of about 100 atoms (starting temperature 4300 to 4500 K) at 96 to 290 K/ps, with its pressure corrected to DFT's, to 45% of their starting temperature, and then to 300 K in a few ps. r²SCAN+rVV10 then relaxed each glass's atoms and volume at 0 K. Springs kept the hot anions from pairing. So fast a quench leaves more disorder than a real glass has, and the composition may really crystallise or unmix. VASP then calculated the cells in r²SCAN+rVV10 at one k-point, without spin. A cell counts as relaxed if no force is over 0.15 eV/Å. A learned potential proposes how the ions follow a strain or a field, and directions in which it slides are pinned. That can leave one cell's modulus a fifth too high. The moduli are Voigt's averages, an upper bound. Neighbours are counted within 1.32 times the cation's usual distance to its three nearest anions, and their means are over the cations. The mean bond length averages each kind of bond's median. The formation energy is from the elements' crystals and molecules, whose runs had their own cutoff and k-meshes, with no correction. The electrons' responses are plain r²SCAN's. The spectrum is of independent electrons on a finer mesh, with the empty bands raised by HSE06's shift. Tauc's line is fitted where α is 30,000 to 200,000 per cm, and no gap is given where it ends well below the cells' lowest transitions. The index is at 633 nm, from ε∞ in a finite field, with that spectrum's dispersion.", "check_against_measurements": {"summary": "Against measurements on dense films and bulk glasses of oxides and oxynitrides, this method's mean error, and its root-mean-square error in a change, were: density 1% low and 5% (45 cases); Young's modulus 18% low and 21% (29 cases); index 1% high and 3% (34 cases); dielectric constant κ 3% low and 37% (76 cases); Tauc gap 13% low and 23% (31 cases, and 1 with no value). Over amorphous materials of all sorts, they were 1% high and 2% for 50 bond lengths, and 1% high and 13% for 53 coordination numbers. No formation energy or thermal conductivity was compared.", "properties": {"density": {"bar": "met", "least_change_taken_as_resolved": "12%"}, "Young's modulus": {"bar": "missed, with an error in a change of 21% (23% among films), against a bar of 11% and 64% for predicting no change", "least_change_taken_as_resolved": "26%"}, "refractive index": {"bar": "missed, with an error in a change of 4.1% among films, against a bar of 3.5% and 19% for predicting no change", "least_change_taken_as_resolved": "7%"}, "dielectric constant κ": {"bar": "missed, with an error in a change of 37% (45% among films), against a bar of 15% and 90% for predicting no change", "least_change_taken_as_resolved": "57%"}, "Tauc gap": {"bar": "missed, with an error in a change of 23%, against a bar of 9% and 39% for predicting no change", "least_change_taken_as_resolved": "26%"}, "mean bond length": {"bar": "missed, with an error in a change of 2.7% among films, against a bar of 2% and 22% for predicting no change", "least_change_taken_as_resolved": "4%"}, "mean coordination number": {"bar": "missed, with an error in a change of 13% (15% among films), against a bar of 10% and 69% for predicting no change", "least_change_taken_as_resolved": "17%"}}}, "density_g_per_cm3": {"mean": 9.016, "standard_error": 0.079, "cells": 6}, "youngs_modulus_gpa": {"mean": 136.765, "standard_error": 6.883, "cells": 6}, "refractive_index": {"mean": 2.027, "standard_error": 0.009, "cells": 4}, "static_dielectric_constant": {"mean": 16.943, "standard_error": 0.276, "cells": 4}, "tauc_gap_ev": {"mean": 5.514, "standard_error": 0.032, "cells": 4}, "mean_coordination": {"mean": 6.199, "standard_error": 0.063, "cells": 6}, "mean_bond_length_angstrom": {"mean": 2.137, "standard_error": 0.004, "cells": 6}, "formation_energy_ev_per_atom": {"mean": -3.703, "standard_error": 0.011, "cells": 6}, "reuss_lower_bound_on_youngs_modulus_gpa": 124.762, "neighbours": {"Al": {"O": {"number": 4.706, "median_distance_angstrom": 1.817}}, "Hf": {"O": {"number": 6.246, "median_distance_angstrom": 2.097}}, "Lu": {"O": {"number": 6.466, "median_distance_angstrom": 2.258}}, "O": {"Al": {"number": 0.207, "median_distance_angstrom": 1.817}, "Hf": {"number": 2.034, "median_distance_angstrom": 2.097}, "Lu": {"number": 1.22, "median_distance_angstrom": 2.258}}}, "spectrum": {"note": "Near and below the gap it includes the defect states that so fast a quench leaves.", "photon_energy_ev": [4.5, 5.0, 5.5, 6.0, 6.5, 7.0, 7.5, 8.0, 8.5], "epsilon_2": [0.0, 0.0, 0.031, 0.316, 1.148, 2.394, 3.592, 4.43, 4.886]}, "notes_on_the_results": {"remarks": ["1 of the 6 melts showed Bragg peaks at first, and ended amorphous only when cooled again, faster.", "HSE06's highest filled and lowest empty levels at Γ, which may be a defect's, lie 5.47, 5.35, 5.25, 5.30 eV apart in the cells. It puts the six levels on each side of the gap 1.15 eV further apart, on average, than r²SCAN does.", "Tauc's line is fitted to the cells' mean r²SCAN spectrum of independent electrons, raised by that much, where α is 30,000 to 200,000 cm⁻¹. α first reaches 10,000 cm⁻¹ at 5.70 eV and 100,000 cm⁻¹ at 6.35 eV.", "The cells' own indices are 2.025, 2.030, 2.048, 2.004, and those cells' mean density is 9.058 g/cm³."]}, "run_times": ["melt and quench on the learned potential PET-MAD-S 1.6 (with VASP's single points, to correct its pressure), 6 runs (98 to 103 atoms): 6,688 to 10,216 s each on 4 vCPUs (AMD EPYC).", "r²SCAN+rVV10 relaxation in VASP, 6 runs (98 to 103 atoms): 1,171 to 6,440 s each on 16 vCPUs (AMD EPYC, Intel Xeon).", "r²SCAN response to a field in VASP, 4 runs (98 to 103 atoms): 3,020 to 4,258 s each on 16 vCPUs (AMD EPYC).", "r²SCAN+rVV10 force constants in VASP, 4 runs (98 to 103 atoms): 1,193 to 2,186 s each on 16 vCPUs (AMD EPYC, Intel Xeon).", "r²SCAN+rVV10 elastic constants in VASP, 6 runs (98 to 103 atoms): 1,827 to 3,793 s each on 16 vCPUs (AMD EPYC).", "HSE06 levels in VASP, 4 runs (98 to 103 atoms): 510 to 1,032 s each on 16 vCPUs (AMD EPYC).", "r²SCAN optical spectrum in VASP, 4 runs (98 to 103 atoms): 1,170 to 2,197 s each on 16 vCPUs (AMD EPYC, Intel Xeon)."]}